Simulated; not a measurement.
{"subject": "MgZnO₂ with Ge on 3.12% of the Zn sites (6.6×10²⁰ cm⁻³)", "series": ["Dopants on 3.12% of the Zn sites of MgZnO₂ (6.6×10²⁰ cm⁻³)", "Ge on Zn in MgZnO₂"], "host": {"name": "MgZnO₂", "space_group": "Pmc2_1", "conventional_vectors_ang": {"a": [-3.265, 0.0, 0.0], "b": [0.0, 5.614, 0.0], "c": [0.0, 0.0, -5.153]}, "about": "Its lattice was relaxed beforehand in our DFT code, with r²SCAN. It's an ordered model of an alloy whose real crystals are usually disordered.", "conduction_edge_at": "Γ", "valence_edge_at": "Γ"}, "cell": {"about": "One neutral dopant in a periodic cell with the undoped lattice, so the dopants form an ordered array, all of them substitutional, with no pairs, clusters or compensating defects. It doesn't show whether so much can be dissolved, or how much of it would be active in a real sample. In particular, one neutral dopant can't form a negative DX centre by taking another's electron.", "formula": "Mg32Zn31O64Ge", "nearest_dopants_apart_ang": 12.2, "vectors_ang": [[6.529, 0.0, 10.305], [6.529, 0.0, -10.305], [6.529, 11.228, 0.0]]}, "structure": {"method": "r²SCAN in VASP 6.6.1 (our patched build), on a k-mesh of 3×3×3, through Γ, with our own optimiser. PBEsol first relaxed 6 starts with no symmetry in a cell of 64 atoms: the dopant on its site, with its neighbours moved out or in, with a bond broken in either of two ways, and shaken. r²SCAN then relaxed the lowest few there, each with the symmetry that it nearly had, and the best once more with no symmetry and a bond stretched. That search was repeated in a cell of 32 atoms, where free electrons cost more, and its best form, if new, was tried too. The lowest, and up to five others that might be lower at this concentration, were then relaxed in this cell. A form with less symmetry is taken only if it's lower by about 0.03 eV. In r²SCAN, a dopant whose valence differs from the replaced atom's began with a moment, and unless one is given lost it, or was lower without it. A hybrid's own relaxation, which wasn't run, might trap a carrier that this leaves free. This form came from a start that we added for this case, in this cell. ", "known_error": "The search can miss a lower form for a dopant with two or more spare electrons. ", "site": "Zn site, beside 4 O", "point_group": "m", "keeps_the_site's_symmetry": true, "dopant's_move_ang": 0.12, "bonds_ang": ["O 1.954", "O 1.957", "O 1.957", "O 2.734"], "the_replaced_atom's_bonds_ang": ["O 1.972", "O 1.983", "O 1.983", "O 1.991"], "atoms_near_the_dopant_ang": ["Ge 0.000 0.000 0.000", "O 0.000 1.785 0.795", "O -1.536 -0.899 0.814", "O 1.536 -0.899 0.814", "O 0.000 0.014 -2.734", "Mg -1.616 2.790 0.119", "Mg 1.616 2.790 0.118", "Zn 0.000 1.922 -2.600", "Mg -1.663 -0.923 -2.617", "Mg 1.662 -0.923 -2.617", "Mg -1.620 -2.798 0.116", "Mg 1.620 -2.798 0.116", "Zn 3.258 0.010 0.138", "Zn -3.258 0.010 0.138", "Mg -1.615 -0.907 2.790", "Mg 1.615 -0.907 2.790", "O 0.000 0.005 3.365", "Zn 0.000 1.879 2.809", "O -1.628 -2.746 -1.852", "O 1.628 -2.746 -1.852", "O 3.235 -0.012 -1.850", "O -3.235 -0.012 -1.850", "O -1.603 2.836 -1.845", "O 1.603 2.836 -1.845", "O 0.000 -3.703 0.721", "O 3.243 1.892 0.694", "O -3.243 1.892 0.694"], "other_forms": [{"energy_over_it_eV": 0.08, "site": "Zn site, beside 4 O", "point_group": "1", "keeps_the_site's_symmetry": false, "dopant's_move_ang": 0.13, "bonds_ang": ["O 1.945", "O 1.966", "O 1.970", "O 2.682"]}, {"energy_over_it_eV": 0.15, "site": "Zn site, beside 4 O", "point_group": "m", "keeps_the_site's_symmetry": true, "dopant's_move_ang": 0.11, "bonds_ang": ["O 2.009", "O 2.026", "O 2.175", "O 2.175"]}], "notes": ["Another site or form lies close, and the other methods might prefer it."]}, "lattice_strain": {"method": "r²SCAN in VASP 6.6.1 (our patched build): the doped cell's stress, less the undoped cell's and corrected for the plane waves' cutoff and the forces left on its atoms, over the host's stiffness. This is the strain that would free the cell, to first order, averaged over the dopant's orientations. It includes the free carriers' own effect. The bands below are at the undoped lattice, and the gap's further change is the undoped host's under this strain, in r²SCAN.", "known_error": "Against measured lattices, for 17 dopants in Si, Ge, diamond, GaAs, GaSb and two oxides, the median error in the strain over the dopants' density was 0.25 Å³, or 9%, with every sign right, which passed our check. In those oxides, Nb's in SrTiO₃ was 1% too large, and Sn's in In₂O₃ 37% too small. It has no layered host.", "mean_linear_strain_percent": 0.129, "by_axis_percent": {"along a": -0.056, "along b": 0.017, "along c": 0.426}, "linear_strain_over_the_dopants'_density_ang3": 1.95, "gap's_further_change_eV": -0.019}, "bands": {"method": "Each method is a self-consistent run in VASP 6.6.1 (our patched build) on the structure above, with a Gaussian smearing of 0.08 eV and no spin–orbit coupling. Our own script unfolds its orbitals by projecting them on the host's Bloch states. A doped cell's band edge is where most of the weight of the host's edge state has gone, so the dopant's own states may lie in the gap beyond it. Where the dopant splits degenerate states, an edge or valley is the mean of those that fold onto one k-point of the cell. Changes are from the same cell with no dopant, and an edge's own shift is against the mean potential at the cores of the host's atoms beyond the dopant's neighbours. A share on an atom is that of the weight within all the atoms' spheres. Carriers count as free where over half of their orbital (or 35%, if that gives a whole number of them) lies on the host's few states nearest the edge, or nearly all on its nearest dozen, and the edge itself holds some. Two filled orbitals that share one such state evenly count as one. The plane waves reach 430 eV, with the PAW files Ge_d_GW, Mg_GW, O_GW and Zn_GW. The array folds host states near the conduction edge onto each other, and the dopant's self-consistent potential mixes them. The scattering potential is the root-mean-square matrix element between those that first become nearly level, about 0.78 eV from the edge and 0.56 Å⁻¹ apart, times the cell's volume. Where a second band is nearly level at the same wavevector, the mean includes the element with it too, which may be zero by symmetry. In the Born approximation the rate of scattering between them goes as its square. It isn't a mobility, and says nothing of scattering between other states. It's left out where the dopant mixes them strongly with further levels. Levels are from the doped cell's valence edge, and their ranges are over the k-points that were run. The dopant's own are the states with over a quarter of their weight on it, within the energies that were looked at. For these levels, an edge that isn't well defined is taken as the undoped cell's, aligned by the potential at the cores, or, in a cell with no free carriers or partly filled band, as its lowest empty level, if that is higher.", "known_error": "Which of a dopant's carriers are bound, and its own levels, weren't checked against measurements, and one dopant in a cell can't be a mixture of charge states. Mo on 6.25% of In₂O₃'s In sites has no free electrons here in HSE06, though measured Mo-doped films have 2 to 5×10²⁰ cm⁻³. In our tests on F in ZnO and Al in Si, a cutoff of 620 eV with finer grids moved the meta-GGAs' change of gap, Fermi level and mass by at most 1%. For Al in 54 atoms of Si, a finer k-mesh moved HSE06's by 3%, 1% and under 1%. The array's shape matters. For 147 dopants in two shapes of cell, scaled to one concentration, r²SCAN's change of gap differed by a median of 0.012 eV (28% of it), and for one in ten by over 0.04 eV, or more than its own size.", "r²SCAN, a meta-GGA": {"k_mesh": "3×3×3, through Γ", "spin": "It was run without spin.", "outcome": "It gives no free carriers.", "undoped_gap_eV": 2.659, "conduction_edge": {"note": "It isn't well defined, since the dopant spreads its weight over levels that lie well apart.", "split_between": [{"shift_eV": -1.171, "weight_percent": 19}, {"shift_eV": 0.232, "weight_percent": 78}]}, "valence_edge": {"shift_eV": -0.003, "weight_kept_percent": 91, "on_the_dopant_percent": 0.0, "split_between": [{"shift_eV": -0.21, "weight_percent": 15}, {"shift_eV": -0.031, "weight_percent": 44}, {"shift_eV": 0.112, "weight_percent": 34}]}, "gap_between_the_cell's_filled_and_empty_bands_at_the_k_points_run_eV": 1.292, "conduction_band_at_the_level_that_one_electron_for_each_dopant_would_reach": {"slope_over_the_undoped_band's": 0.94, "with_only_the_seven_nearest_put_down_to_the_array": 0.93, "with_the_array's_own_slowing": 0.84, "weight_kept_percent": 87, "on_the_dopant_percent": 2.2, "mostly_in_its_shell": "p", "on_the_replaced_atom_when_undoped_percent": 1.0}, "impurity_bands_in_the_gap": [{"mean_eV": 0.09, "range_eV": [0.02, 0.13], "filled_percent": 100, "on_the_dopant_percent": 3, "on_its_neighbours_percent": 14, "can_hold_electrons": 4}, {"mean_eV": 1.58, "range_eV": [1.49, 1.6], "filled_percent": 100, "on_the_dopant_percent": 24, "on_its_neighbours_percent": 52, "can_hold_electrons": 2}], "energies_looked_at_eV": [-1.1, 6.4]}, "TASK, a meta-GGA made for band gaps": {"k_mesh": "3×3×3, through Γ", "spin": "It was run without spin.", "outcome": "It gives no free carriers.", "undoped_gap_eV": 3.782, "gap_change_eV": 0.163, "conduction_edge": {"shift_eV": 0.162, "weight_kept_percent": 88, "on_the_dopant_percent": 3.5, "split_between": [{"shift_eV": -2.058, "weight_percent": 10}, {"shift_eV": 0.162, "weight_percent": 87}]}, "valence_edge": {"shift_eV": 0.0, "weight_kept_percent": 91, "on_the_dopant_percent": 0.0, "split_between": [{"shift_eV": -0.23, "weight_percent": 13}, {"shift_eV": -0.032, "weight_percent": 45}, {"shift_eV": 0.151, "weight_percent": 30}]}, "gap_between_the_cell's_filled_and_empty_bands_at_the_k_points_run_eV": 2.164, "conduction_band_at_the_level_that_one_electron_for_each_dopant_would_reach": {"slope_over_the_undoped_band's": 0.95, "with_only_the_seven_nearest_put_down_to_the_array": 0.94, "with_the_array's_own_slowing": 0.86, "weight_kept_percent": 89, "on_the_dopant_percent": 1.7, "mostly_in_its_shell": "p", "on_the_replaced_atom_when_undoped_percent": 1.1}, "scattering_potential_for_electrons_eV_ang3": 210.0, "impurity_bands_in_the_gap": [{"mean_eV": 0.12, "range_eV": [0.01, 0.19], "filled_percent": 100, "on_the_dopant_percent": 3, "on_its_neighbours_percent": 16, "can_hold_electrons": 6}, {"mean_eV": 1.77, "range_eV": [1.72, 1.78], "filled_percent": 100, "on_the_dopant_percent": 25, "on_its_neighbours_percent": 54, "can_hold_electrons": 2}], "energies_looked_at_eV": [-1.0, 7.4], "notes": ["The cell's own gap is narrower than that between these edges, since other states lie between them."]}, "LAK, a meta-GGA made for gaps and bonding": {"k_mesh": "3×3×3, through Γ", "spin": "It was run without spin.", "outcome": "It gives no free carriers.", "undoped_gap_eV": 2.854, "conduction_edge": {"note": "It isn't well defined, since the dopant spreads its weight over levels that lie well apart.", "split_between": [{"shift_eV": -1.278, "weight_percent": 18}, {"shift_eV": 0.223, "weight_percent": 80}]}, "valence_edge": {"shift_eV": -0.002, "weight_kept_percent": 91, "on_the_dopant_percent": 0.0, "split_between": [{"shift_eV": -0.206, "weight_percent": 16}, {"shift_eV": -0.03, "weight_percent": 44}, {"shift_eV": 0.121, "weight_percent": 32}]}, "gap_between_the_cell's_filled_and_empty_bands_at_the_k_points_run_eV": 1.401, "conduction_band_at_the_level_that_one_electron_for_each_dopant_would_reach": {"slope_over_the_undoped_band's": 0.94, "with_only_the_seven_nearest_put_down_to_the_array": 0.93, "with_the_array's_own_slowing": 0.84, "weight_kept_percent": 87, "on_the_dopant_percent": 2.2, "mostly_in_its_shell": "p", "on_the_replaced_atom_when_undoped_percent": 1.0}, "impurity_bands_in_the_gap": [{"mean_eV": 0.11, "range_eV": [0.04, 0.16], "filled_percent": 100, "on_the_dopant_percent": 3, "on_its_neighbours_percent": 15, "can_hold_electrons": 4}, {"mean_eV": 1.66, "range_eV": [1.58, 1.68], "filled_percent": 100, "on_the_dopant_percent": 25, "on_its_neighbours_percent": 52, "can_hold_electrons": 2}], "energies_looked_at_eV": [-1.1, 6.6]}, "no_result": {"HSE06": "It wasn't run in this cell."}, "agreement": "The methods agree on the number of free carriers."}, "run_times": ["PBEsol relaxation of a doped cell in VASP, 12 runs (32 to 64 atoms): 60 to 717 s each on 8 vCPUs (AMD EPYC, Intel Xeon).", "r²SCAN relaxation of a doped cell in VASP, 12 runs (32 to 128 atoms): 499 to 9,213 s each on 32 vCPUs (AMD EPYC, Intel Xeon).", "r²SCAN relaxation of a doped cell in VASP, 2 runs (32 atoms): 1,126 to 1,825 s each on 16 vCPUs (AMD EPYC, Intel Xeon).", "r²SCAN bands of the doped cell in VASP (128 atoms): 1,797 s on 32 vCPUs (Intel Xeon).", "r²SCAN bands of the undoped cell in VASP (128 atoms): 1,549 s on 32 vCPUs (Intel Xeon).", "TASK bands of the doped cell in VASP (128 atoms): 2,562 s on 32 vCPUs (AMD EPYC).", "TASK bands of the undoped cell in VASP (128 atoms): 2,037 s on 32 vCPUs (AMD EPYC).", "LAK bands of the doped cell in VASP (128 atoms): 1,724 s on 32 vCPUs (AMD EPYC).", "LAK bands of the undoped cell in VASP (128 atoms): 1,264 s on 32 vCPUs (AMD EPYC).", "r²SCAN stress of the doped cell in VASP (128 atoms): 2,640 s on 32 vCPUs (AMD EPYC).", "r²SCAN stress of the undoped cell in VASP (128 atoms): 3,729 s on 32 vCPUs (AMD EPYC)."]}